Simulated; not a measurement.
{"formula": "Ti2O", "space_group": "P-3m1", "property": "dilute substitutional solute", "of": {"solute": "Al"}, "method": {"name": "r²SCAN supercell, relaxed in a fixed cell and corrected for its strain", "program": "dft", "known_error": "In pure non-magnetic metals, plain r²SCAN missed 22 measured heats of solution by 0.13 eV on average and up to 0.5, 32 changes of volume by 0.6 Å³ and up to 3.8, with transition metals' the worst, and 18 bindings with a vacancy by 0.07 eV and up to 0.2, and all three heats at saturation were 0.3 to 0.7 eV too high; no compound was checked."}, "notes": ["One atom of Al took the place of one of Ti or O in a supercell of 72 atoms that repeats every 9.6 Å, and the atoms were relaxed in the fixed cell. Each of two unlike sites was calculated.", "No site between the atoms was calculated. Each relaxation kept its starting symmetry, so a lower form with less would have been missed. Zero-point motion and the entropy of vibrations are left out.", "The remaining notes are on the crystal's structure and ground state.", "A real form can lie above another if it is made at high pressure or temperature. DFT can also misrank two forms, as r²SCAN puts rutile above anatase, and hcp Co above bcc."], "caution": "The crystal's structure or ground state is in some doubt; see the notes after the results.", "values": {"replaces": "Ti", "heat_of_solution_from_its_element_eV": 0.63, "chemical_potential_of_the_replaced_atom_for_that_heat_from_its_element_eV": -0.33, "heat_of_solution_at_saturation_eV": 1.35, "change_of_volume_Å3_per_solute_atom": -1.6}, "structure": {"cell": {"a": 2.952, "c": 4.813}, "sites": [["Ti", "2d", "1/3", "2/3", 0.2688], ["O", "1a", 0, 0, 0]], "relaxed_in": "r²SCAN", "starting_structure": "a calculated one from the Materials Project"}, "ground_state": {"method": "r²SCAN", "program": "dft", "energy_above_hull_meV_per_atom": 6, "magnetic_order": "none"}, "notes_on_the_results": {"notes": ["Its heat of solution on Ti is 0.63 eV, counted from fcc Al (space group Fm-3m). That is for the growth of the host that favours the solute most, with a chemical potential, counted from the element at 0 K, of −0.33 eV for Ti, in equilibrium with solid TiO from the Materials Project. It would be 4.34 eV on O, in the growth that favours each. So those differences aren't site preferences. In a growth in which the host is poorest in Ti, the Al prefers the site of Ti to that of O by 4.00 eV. In a growth in which the host is poorest in O, the Al prefers the site of Ti to that of O by 3.56 eV. At saturation the heat on Ti is 1.35 eV, with chemical potentials, counted from the elements at 0 K, of −0.72 eV for Al and −0.33 eV for Ti, in equilibrium with solid TiO from the Materials Project and solid Ti₃Al₂O from Alexandria. That heat depends on how stable solid Ti₃Al₂O really is, for which only a predicted structure was used. The higher that is, the less dissolves.", "Relaxing moves the nearest atoms: 3 O by 0.03 Å inwards on average. By the cell's stress and the host's bulk modulus, each atom of Al would shrink the crystal by 1.6 Å³, or 13% of a mean atom's volume. No moment was put on the solute.", "The remaining notes are on the crystal's structure and ground state.", "The crystal lies 6 meV per atom above another structure of this formula, one built by analogy with a form of Ti₆O₂N, in space group Pnnm."]}, "run_times": {"this_property": ["Choice of a supercell: 3 s on 16 vCPUs (AMD EPYC).", "r²SCAN single point, 3 runs (3 atoms, 4,608 k-points): 8 to 10 s each on 4 vCPUs (AMD EPYC), summing to 28 s.", "r²SCAN single point, 4 runs (72 atoms): from 48 s (3×3×3 k-mesh, spin-polarised) to 2.4 min (192 k-points) on 16 vCPUs (AMD EPYC), summing to 6.4 min.", "r²SCAN relaxation in a fixed cell, 4 runs (72 atoms, 3×3×3 k-mesh): from 36 s to 2.1 min (both of those: 5 steps) on 16 vCPUs (AMD EPYC), summing to 4.4 min.", "Together these used 2.9 vCPU-hours.", "Its runs, timed or not, include those on the perfect crystal, but not any shared ones behind its elements' energies and its competing phases."]}}